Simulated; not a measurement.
{"formula": "Sc12Mn5C15", "space_group": "P-62m", "property": "Bader charges", "method": {"name": "r²SCAN, with Bader's analysis of the density", "program": "our DFT code", "known_error": "In our tests on over 100 crystals, our DFT code's and VASP's mean charges of an element differed by 0.01 e in the median, and by about 0.3 e at most, in perchlorates, where our DFT code's match a calculation with all the electrons."}, "notes": ["Sites are numbered by element in the order of the structure's list, and are given only where an element's atoms differ by 0.05 e or more.", "A Bader charge is not an oxidation state: in a salt it's usually smaller, and in an alloy it also counts how the atoms share the space.", "Our own script averages the atoms' charges, and gives any maximum of the density on a bond between two like atoms of a non-metal or metalloid to those atoms.", "Electrons between the atoms, as in an electride, count as an atom's unless the density has a maximum there.", "The remaining notes are on the crystal's structure and ground state.", "r²SCAN can give a metal moments that are too large, or that the real one lacks, and can choose the wrong order."], "values": {"mean_charges_e": {"Sc": 1.71, "Mn": 0.41, "C": -1.5}, "charges_of_unlike_sites_e": {"Sc1": 1.68, "Sc2": 1.79, "Sc3": 1.68, "C1": -1.85, "C2": -1.07, "C3": -1.13, "C4": -1.74}, "mean_basin_volumes_Å3": {"Sc": 10.4, "Mn": 14.6, "C": 14.1}}, "structure": {"cell": {"a": 10.036, "c": 4.683}, "sites": [["Sc", "3f", 0.2135, 0, 0], ["Sc", "3f", 0.5626, 0, 0], ["Sc", "6k", 0.1839, 0.4531, 0.5], ["Mn", "2c", "1/3", "2/3", 0], ["Mn", "3g", 0.8457, 0, 0.5], ["C", "3g", 0.2131, 0, 0.5], ["C", "3g", 0.5339, 0, 0.5], ["C", "3g", 0.666, 0, 0.5], ["C", "6j", 0.1934, 0.4698, 0]], "relaxed_in": "r²SCAN", "starting_structure": "a calculated one from the Alexandria database"}, "ground_state": {"method": "r²SCAN", "program": "our DFT code", "energy_above_hull_meV_per_atom": 72, "magnetic_order": "ferrimagnetic"}, "run_times": {"this_property": ["Our DFT code, r²SCAN single point with Bader charges (32 atoms, 275 k-points, spin-polarised): 2.9 min on 16 vCPUs (Intel Xeon)."]}}